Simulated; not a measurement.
{"formula": "LaMg2Pd", "space_group": "Cmcm", "property": "electric field gradients and quadrupole couplings", "method": {"name": "r²SCAN", "program": "dft", "known_error": "In our tests on 74 crystals, 83 quadrupole couplings of various elements lay typically 10% from the measured ones, and within 25% four times in five, though small ones can be far off."}, "notes": ["The gradients are for atoms at rest. Vzz is the tensor's principal value of largest size. A coupling is the size of eQVzz/h, for the isotope's tabulated quadrupole moment Q (Stone, IAEA, INDC(NDS)-0833, 2021)."], "caution": "Some of these results are doubtful; see the notes after them.", "structure": {"cell": {"a": 4.354, "b": 10.469, "c": 8.35}, "sites": [["La", "4c", 0, 0.0598, 0.25], ["Mg", "8f", 0, 0.3456, 0.0543], ["Pd", "4c", 0, 0.7781, 0.25]], "relaxed_in": "r²SCAN", "starting_structure": "a calculated one from the Materials Project"}, "values": {"sites": {"La": {"Vzz_1e21_V_per_m2": 5.41, "asymmetry": 0.26, "Vzz_axis": "along c", "isotope": "139La", "quadrupole_coupling_size_MHz": 27.0, "highest_NQR_line_MHz": 5.74}, "Mg": {"Vzz_1e21_V_per_m2": -0.62, "asymmetry": 0.53, "isotope": "25Mg", "quadrupole_coupling_size_MHz": 2.98, "highest_NQR_line_MHz": 0.853}, "Pd": {"Vzz_1e21_V_per_m2": null}}}, "ground_state": {"method": "r²SCAN", "program": "dft", "energy_above_hull_meV_per_atom": 0, "magnetic_order": "none"}, "notes_on_the_results": {"notes": ["In 10²¹ V/m², Vzz comes out as +12.8 (asymmetry 0.58) at Pd. That isn't given as a value, since it's what is left of large parts that cancel, on which our codes have disagreed.", "At Mg, a coarser mesh of k-points may change the gradient by up to a quarter, or by 0.04 × 10²¹ V/m² where it is small."]}, "run_times": {"this_property": ["r²SCAN single point with electric field gradients, 2 runs (8 atoms): 13 s (2,160 k-points) and 18 s (1,024 k-points) on 16 vCPUs."]}}